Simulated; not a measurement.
{"formula": "Gd2TeI2", "space_group": "R-3m", "property": "Mössbauer parameters", "of": {"nucleus": "155Gd"}, "method": {"name": "r²SCAN+rVV10", "program": "dft", "known_error": "In our tests its isomer shifts missed 17 measured ones by 0.02 mm/s on average, of a range of 0.7."}, "notes": ["The parameters are for atoms at rest. Velocities are for the γ ray of 86.5 keV. The coupling is eQVzz, for the ground level's tabulated quadrupole moment Q of +1270 mb (Stone, IAEA, INDC(NDS)-0833, 2021).", "The isomer shift is against a source in SmPd₃, from the density at the nucleus by a straight line that is fitted to the measured shifts of 17 sites. Thirteen of those sites are in closely related silicides, and none is in an oxide. In our tests on three metals, Vzz was 0.4 to 1.6 times the measured one.", "Spin–orbit coupling is left out, which can move the gradients at and beside Gd, Te and I. In our tests it moved some heavy elements' by next to nothing, and Bi's in Bi₂Se₃ by over half.", "The gradients are those of the magnetic state, whose order, uneven filling of the orbitals or slight distortion can give a site a gradient or an asymmetry that the structure's symmetry forbids.", "Where the asymmetry is near 1, the signs and Vzz's axis say little.", "The remaining notes are on the crystal's structure and ground state.", "Without a U, r²SCAN+rVV10 can turn an insulating oxide or halide with moments into a metal."], "caution": "Some of these results are doubtful; see the notes after them.", "values": {"sites": {"Gd": {"isomer_shift_mm_per_s": 0.74, "quadrupole_coupling_mm_per_s": 0.49, "Vzz_1e21_V_per_m2": 1.11, "asymmetry": 0.97}}}, "structure": {"cell": {"a": 4.353, "c": 31.782}, "sites": [["Gd", "6c", 0, 0, 0.386], ["Te", "3a", 0, 0, 0], ["I", "6c", 0, 0, 0.2196]], "relaxed_in": "r²SCAN+rVV10", "starting_structure": "a calculated one from the Alexandria database"}, "ground_state": {"method": "r²SCAN+rVV10", "program": "dft", "energy_above_hull_meV_per_atom": 35, "magnetic_order": "antiferromagnetic"}, "notes_on_the_results": {"notes": ["At Gd, a coarser mesh of k-points changes the quadrupole coupling by 0.03 mm/s.", "At Gd the asymmetry is so near 1 that the quadrupole coupling and Vzz have no sign.", "No hyperfine field is given, since in our tests at Eu and Gd its contact part was 3 to 8 times the whole measured field.", "The remaining notes are on the crystal's structure and ground state.", "In its magnetic order, a distortion strains the crystal by up to 1.9% and shifts atoms by up to 0.02 Å, which is averaged out in the structure that is given.", "r²SCAN+rVV10 can choose the wrong magnetic order in a metal."]}, "run_times": {"this_property": ["r²SCAN+rVV10 single point with electric field gradients, 2 runs (10 atoms, spin-polarised): 2.1 min (560 k-points) and 4.9 min (1,144 k-points) on 16 vCPUs (Intel Xeon)."]}}